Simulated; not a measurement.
{"formula": "In2O3", "space_group": "Ia-3", "property": "a dopant's or impurity's charge states, levels and formation energy", "of": {"defect": "interstitial Co"}, "series": ["Guests between the atoms in In2O3 (Ia-3)", "Co between the atoms in different crystals"], "results": {"r²SCAN": {"method": {"name": "r²SCAN supercell at one k-point, searched from several starting structures in PBEsol, corrected for its size, and set against HSE06's band edges, with the energies of the states that are stable or nearly so from a larger supercell of 160 atoms", "program": "VASP 6.6.1 for the supercells and the alignment of the band edges, and our DFT code for the host's permittivities, gap in HSE06 and competing phases, with our own scripts for the search, the relaxations and the size correction", "known_error": "As it's run here, against 10 measured levels of interstitials (all in Si or Ge), this method was 0.08 eV off on average, or 7% of the gap (18% at worst), where guessing mid-gap is 27% off. Any that it didn't find in the gap (2) count as at its edge. That passed our mark. The tests of the method as it's run here weren't blind: the calculation, and our rules for which values count, were refined after results on those cases had been seen, though nothing was fitted to them. Formation energies were checked only for 8 interstitial 3d metals in Si, and were 0.43 eV (16%) from measured ones on average, and mostly too low.", "formation_energies": "They are VASP's, all lowered by 0.14 eV, which is our DFT code's difference from it on single points at a charge of +2, each with its own elements. That is because VASP's PAW files here are lighter. At a charge of +4 the shifted energy still lies about 0.21 eV above our DFT code's."}, "values": {"host_band_gap_in_HSE06_eV": 2.6, "stable_charges": [4, 3, 2, 1, 0], "further_charges_may_be_stable": true, "transition_levels": [{"charges": "+4/+3", "above_valence_band_eV": 0.09, "below_conduction_band_eV": 2.51}, {"charges": "+3/+2", "above_valence_band_eV": 1.04, "below_conduction_band_eV": 1.56}, {"charges": "+2/+1", "above_valence_band_eV": 2.29, "below_conduction_band_eV": 0.32}, {"charges": "+1/0", "above_valence_band_eV": null, "below_conduction_band_eV": null}], "formation_energy_with_fermi_level_at_valence_band_top_eV": {"+4": -3.62, "+3": -3.53, "+2": -2.49, "+1": -0.2, "0": null}, "formation_energy_with_fermi_level_in_mid_gap_eV": 0.12, "growth_for_these_energies": {"favours_the_defect": "most", "chemical_potentials_from_elements_at_0_K_eV": {"Co": 0.0}, "in_equilibrium_with": ["elemental Co"]}, "unpaired_electrons": {"+4": 1, "+3": 0, "+2": 3, "+1": 2}, "capture_of_a_carrier": {"charge_before": 1, "captures": "hole", "zero_phonon_line_eV": 2.29, "relaxation_energy_eV": 0.74, "mean_phonon_energy_meV": null, "huang_rhys_factor": null, "classical_barrier_to_nonradiative_capture_eV": null, "emission_peak_if_radiative_eV": 1.55, "emission_width_at_300_K_eV": null}}, "bader_charges": {"method": "Bader's partition of r²SCAN's density in our DFT code, on VASP's structures and spins, in units of e. They are usually much smaller than formal charges.", "by_the_cell's_charge": {"+4": {"guest": 1.54, "nearest_neighbours": [{"element": "O", "count": 6, "mean_charge": -1.17, "in_the_perfect_crystal": -1.3}]}, "+3": {"guest": 1.31, "nearest_neighbours": [{"element": "O", "count": 6, "mean_charge": -1.23, "in_the_perfect_crystal": -1.3}]}, "+2": {"guest": 1.2, "nearest_neighbours": [{"element": "O", "count": 6, "mean_charge": -1.29, "in_the_perfect_crystal": -1.3}]}, "+1": {"guest": 0.8, "nearest_neighbours": [{"element": "In", "count": 1, "mean_charge": 1.86, "in_the_perfect_crystal": 1.96}, {"element": "O", "count": 6, "mean_charge": -1.29, "in_the_perfect_crystal": -1.3}]}}}, "second_code": {"method": "Our DFT code repeated the stable states in r²SCAN as single points on VASP's structures and spins, with its own PAW files and its own energies of the elements. It then searched each for a lower electronic state, with the spin free and the atoms held. The structures, the band edges, any change in a larger supercell and any hydrogen-like estimate are taken from the first calculation, so those aren't checked.", "levels_above_valence_band": {"(+4/+3)": {"VASP_eV": 0.09, "dft_eV": 0.23, "difference_as_percent_of_the_gap": 5.3}, "(+3/+2)": {"VASP_eV": 1.04, "dft_eV": 1.11, "difference_as_percent_of_the_gap": 2.6}, "(+2/+1)": {"VASP_eV": 2.29, "dft_eV": 2.33, "difference_as_percent_of_the_gap": 1.7}}, "formation_energy_from_the_elements_in_mid_gap": {"VASP_eV": 0.25, "dft_eV": 0.12, "difference_as_percent": -53.8}, "search_by_charge": {"+4": "It found no state more than 0.05 eV lower.", "+3": "It found no state more than 0.05 eV lower.", "+2": "It found no state more than 0.05 eV lower.", "+1": "It found no state more than 0.05 eV lower."}}, "g0w0": {"method": "Our DFT code ran G₀W₀ from r²SCAN, without spin–orbit coupling, on the host's own cell, with a k-mesh of 2×2×2, and on the defect's closed shells, with the supercell's 80 sites and one k-point. A closed shell's quasiparticle gives the level with the atoms held, and our own code corrects that for the cell's size, taking its charge as a point. VASP's energy of the relaxation that follows is added where an electron leaves, and subtracted where one arrives. A level that takes several electrons at once is the mean of its steps. These levels weren't converged in the cell's size or checked against measurements, and a d or f level can depend strongly on the functional from which G₀W₀ starts.", "host's_gap_eV": 2.88, "levels": {"(+4/+3)": {"r²SCAN's_level_as_percent_of_HSE06's_gap": 4, "G₀W₀'s_level_above_its_valence_band_eV": -0.15, "as_percent_of_its_gap": -5, "steps": [{"from_charge": 3, "to_charge": 4, "G₀W₀'s_level_with_the_atoms_held_eV": -0.61, "r²SCAN's_relaxation_energy_eV": 0.55, "change_in_a_larger_supercell_eV": -0.09}]}}}}, "HSE06": {"method": {"name": "HSE06 supercell at one k-point, with the atoms relaxed from where r²SCAN left them after a search in PBEsol, and also from where the other hybrid did, and corrected for its size, with r²SCAN's changes of energy in a larger supercell of 160 atoms", "program": "Our DFT code, after the semilocal runs in VASP 6.6.1, with our own scripts for the search, the relaxations and the size correction", "known_error": "As it's run here, against 9 measured levels of interstitials (all in Si or Ge), this method was 0.13 eV off on average, or 12% of the gap (28% at worst), where guessing mid-gap is 26% off. Any that it didn't find in the gap (2) count as at its edge. That missed our pass mark, since it lacked over a fifth of the levels. It gave no value for 1 more. The tests of the method as it's run here weren't blind: the calculation, and our rules for which values count, were refined after results on those cases had been seen, though nothing was fitted to them."}, "values": {"host_band_gap_eV": 2.61, "stable_charges": [3, 2, 0], "further_charges_may_be_stable": true, "transition_levels": [{"charges": "+3/+2", "above_valence_band_eV": 0.58, "below_conduction_band_eV": 2.02}, {"charges": "+2/0", "above_valence_band_eV": null, "below_conduction_band_eV": null}]}}, "DD-RSH-CAM": {"method": {"name": "DD-RSH-CAM supercell at one k-point, with the atoms relaxed from where r²SCAN left them after a search in PBEsol, and also from where the other hybrid did, and corrected for its size, with r²SCAN's changes of energy in a larger supercell of 160 atoms", "program": "Our DFT code, after the semilocal runs in VASP 6.6.1, with our own scripts for the search, the relaxations and the size correction", "known_error": "As it's run here, against 9 measured levels of interstitials (all in Si or Ge), this method was 0.23 eV off on average, or 20% of the gap (54% at worst), and mostly too high, where guessing mid-gap is 26% off. Any that it didn't find in the gap (2) count as at its edge. That missed our pass mark, since it lacked over a fifth of the levels. It gave no value for 1 more. The tests of the method as it's run here weren't blind: the calculation, and our rules for which values count, were refined after results on those cases had been seen, though nothing was fitted to them."}, "values": {"host_band_gap_eV": 3.68, "stable_charges": null, "transition_levels": [{"charges": "+3/+2", "above_valence_band_eV": 1.06, "below_conduction_band_eV": 2.62}, {"charges": "+2/+1", "above_valence_band_eV": null, "below_conduction_band_eV": null}, {"charges": "+1/0", "above_valence_band_eV": null, "below_conduction_band_eV": null}], "capture_of_a_carrier": {"charge_before": 3, "captures": "electron", "zero_phonon_line_eV": 2.62, "relaxation_energy_eV": 1.26, "mean_phonon_energy_meV": 59, "huang_rhys_factor": 21.4, "classical_barrier_to_nonradiative_capture_eV": 0.36, "emission_peak_if_radiative_eV": 1.35, "emission_width_at_300_K_eV": 0.71}}}}, "agreement": "The functionals r²SCAN and HSE06 agree that this defect can turn positive (a donor level), but not on its charges: in r²SCAN it is stable at a charge of +4, +3, +2, +1 and 0; in HSE06 at +3, +2 and 0. A level counts here however deep it is, and needn't dope the crystal. Further charges may be stable in each. The defect has no settled list of charges in DD-RSH-CAM. The one level that can be compared is (+3/+2): r²SCAN, HSE06 and DD-RSH-CAM put it 40%, 22% and 29% of the way up their gaps, and differ by 18% of the gap. Levels that aren't settled in r²SCAN, HSE06 and DD-RSH-CAM are left out of this comparison, and may differ more. These results aren't independent: the hybrids start from r²SCAN's structures and spins, or from each other's, and try no other charge, and r²SCAN takes HSE06's band edges. At a charge of +3 their spins differ, with a net moment of 0 μB in r²SCAN, 0 μB in HSE06 and 4 μB in DD-RSH-CAM.", "formation_energy_from_the_elements_in_mid_gap": {"about": "The guest comes from its element at 0 K, and any atom that it replaces returns to its own, so no compound limits their chemical potentials. The Fermi level is in the middle of HSE06's gap, and each method has its own lowest charge there. The elements have r²SCAN's structures and magnetic orders in each method, but for weak moments and moves worth under 0.05 eV, and any change that r²SCAN found in a larger supercell is added in each. Unless it's noted otherwise, the r²SCAN and rev-vdW-DF2 values are VASP's, shifted by our DFT code's difference from it on single points in r²SCAN. The HSE06 value comes from the same code and supercells as its levels, with no dispersion forces. The rev-vdW-DF2 value comes from single points in VASP on r²SCAN's structures and spins, at each charge within 0.5 eV of the lowest in r²SCAN. HSE06's and rev-vdW-DF2's formation energies haven't been checked against measurements. The charge in mid-gap is +2 in r²SCAN, +3 in rev-vdW-DF2.", "r²SCAN": {"program": "VASP, shifted towards our DFT code", "charge": 2, "energy_eV": 0.12}, "HSE06": {"no_value": "It isn't settled in this method."}, "rev-vdW-DF2": {"program": "VASP, shifted towards our DFT code", "charge": 3, "energy_eV": 0.67}, "agreement": {"on_the_sign": "they agree", "spread_eV": 0.55, "spread_as_percent_of_the_mean_size": 139}}, "explaining_quantities": {"about": "These are for the first supercell, and the charges that came out stable, except those whose energy is only an estimate. Each functional relaxes from the last one's structure, and stops once it's predicted to gain under 8 meV more (16 in r²SCAN, after its first step), so distances may be a few hundredths of an Å off its own minimum, or still the last one's. One k-point can split bonds that should be equal, by as much as 6% for a soft centre in a narrow gap, and so a splitting of that size doesn't show a real distortion. A guest's move off its site may be false too. Orbitals are Kohn–Sham ones at the supercell's one k-point, which misses the band edges, and count from that functional's own valence-band top with no correction for the cell's charge, so they aren't transition levels. The nearest atoms needn't all be bonded.", "host_band_edges_on_r²SCAN's_structure_with_the_mean_potentials_aligned": {"r²SCAN": {"valence_band_top_eV": 0.0, "conduction_band_bottom_eV": 1.66}, "HSE06": {"valence_band_top_eV": -0.75, "conduction_band_bottom_eV": 1.85}}, "host_static_permittivity_in_r²SCAN_principal_values": [10.5, 10.5, 10.5], "r²SCAN": {"moments_and_shares": "within VASP's atomic spheres", "by_charge": {"+4": {"nearest_atoms_Å": {"O": [1.92, 1.92, 1.92, 1.92, 1.92, 1.93]}, "largest_move_of_a_host_atom_Å": 0.4, "the_cell's_moment_μB": 1, "moment_on_the_guest_μB": 0.91, "highest_filled_orbital": {"eV": -0.1, "percent_on_the_guest": 0}, "lowest_empty_orbital": {"eV": 0.63, "percent_on_the_guest": 77}}, "+3": {"nearest_atoms_Å": {"O": [1.98, 1.99, 1.99, 1.99, 1.99, 2.0]}, "largest_move_of_a_host_atom_Å": 0.32, "the_cell's_moment_μB": 0, "highest_filled_orbital": {"eV": 0.19, "percent_on_the_guest": 66}, "lowest_empty_orbital": {"eV": 2.29, "percent_on_the_guest": 54}}, "+2": {"nearest_atoms_Å": {"O": [2.12, 2.12, 2.14, 2.14, 2.15, 2.15]}, "largest_move_of_a_host_atom_Å": 0.18, "the_cell's_moment_μB": 3, "moment_on_the_guest_μB": 2.57, "highest_filled_orbital": {"eV": 0.39, "percent_on_the_guest": 83}, "lowest_empty_orbital": {"eV": 2.16, "percent_on_the_guest": 74}}, "+1": {"nearest_atoms_Å": {"O": [2.12, 2.12, 2.12, 2.42, 2.42, 2.42], "In": [2.46, 2.62, 2.62, 2.62]}, "largest_move_of_a_host_atom_Å": 0.41, "the_cell's_moment_μB": 2, "moment_on_the_guest_μB": 1.99, "highest_filled_orbital": {"eV": 2.03, "percent_on_the_guest": 77}, "lowest_empty_orbital": {"eV": 2.46, "percent_on_the_guest": 2}}}}, "HSE06": {"moments_and_shares": "Hirshfeld's and Voronoi's, in our DFT code", "by_charge": {"+3": {"nearest_atoms_Å": {"O": [1.95, 1.96, 1.96, 1.96, 1.96, 1.96]}, "largest_move_of_a_host_atom_Å": 0.35, "the_cell's_moment_μB": 0, "highest_filled_orbital": {"eV": -0.09, "percent_on_the_guest": 1}, "lowest_empty_orbital": {"eV": 3.38, "percent_on_the_guest": 1}}, "+2": {"nearest_atoms_Å": {"O": [2.12, 2.12, 2.14, 2.14, 2.14, 2.14]}, "largest_move_of_a_host_atom_Å": 0.18, "the_cell's_moment_μB": 3, "moment_on_the_guest_μB": 2.62, "highest_filled_orbital": {"eV": 0.03, "percent_on_the_guest": 14}, "lowest_empty_orbital": {"eV": 3.36, "percent_on_the_guest": 4}}}}, "DD-RSH-CAM": {"moments_and_shares": "Hirshfeld's and Voronoi's, in our DFT code", "by_charge": {"+3": {"is_settled": false, "nearest_atoms_Å": {"O": [1.89, 1.89, 2.08, 2.08, 2.09, 2.09]}, "largest_move_of_a_host_atom_Å": 0.45, "the_cell's_moment_μB": 4, "moment_on_the_guest_μB": 3.32, "highest_filled_orbital": {"eV": -0.1, "percent_on_the_guest": 0}, "lowest_empty_orbital": {"eV": 4.45, "percent_on_the_guest": 1}}, "+2": {"is_settled": false, "nearest_atoms_Å": {"O": [2.12, 2.12, 2.13, 2.13, 2.14, 2.14]}, "largest_move_of_a_host_atom_Å": 0.18, "the_cell's_moment_μB": 3, "moment_on_the_guest_μB": 2.75, "highest_filled_orbital": {"eV": -0.09, "percent_on_the_guest": 2}, "lowest_empty_orbital": {"eV": 4.48, "percent_on_the_guest": 1}}}}}, "structure": {"host": {"relaxed_in": "r²SCAN", "relaxed_by": "our DFT code", "cell": {"a": 10.157}, "sites": [["In", "8a", 0, 0, 0], ["In", "24d", 0.2839, 0, 0.25], ["O", "48e", 0.0954, 0.1401, 0.6322]], "starting_structure": "a measured one from the Crystallography Open Database"}, "defect_in_r²SCAN": {"supercell_vectors_Å": [[0.0, 0.0, -10.157], [0.0, 10.157, 0.0], [10.157, 0.0, 0.0]], "the_16_nearest_atoms_from_the_guest_by_charge_Å": {"+4": [["O", -0.81, -1.12, 1.33], ["O", 1.12, -1.33, -0.81], ["O", -1.33, -0.81, -1.12], ["O", -1.13, 1.33, 0.81], ["O", 0.81, 1.12, -1.33], ["O", 1.33, 0.82, 1.12], ["In", 0.26, 2.77, 0.01], ["In", -0.26, -2.77, -0.01], ["In", -0.01, 0.26, 2.77], ["In", 0.01, -0.26, -2.77], ["In", 2.77, 0.01, -0.26], ["In", -2.77, -0.01, 0.26], ["O", -3.6, 1.14, -1.26], ["O", 3.6, -1.14, 1.26], ["O", 1.26, -3.6, 1.14], ["O", 1.14, -1.25, 3.6]], "+3": [["O", -0.88, -1.13, 1.37], ["O", 1.13, -1.37, -0.88], ["O", -1.37, -0.89, -1.13], ["O", 1.37, 0.89, 1.14], ["O", -1.14, 1.37, 0.89], ["O", 0.89, 1.14, -1.38], ["In", 0.28, 2.73, 0.02], ["In", 0.02, -0.28, -2.73], ["In", -2.73, -0.02, 0.28], ["In", -0.02, 0.28, 2.73], ["In", -0.28, -2.73, -0.02], ["In", 2.73, 0.02, -0.28], ["O", -1.24, 3.58, -1.14], ["O", -3.58, 1.13, -1.24], ["O", -1.13, 1.24, -3.58], ["O", 1.14, -1.24, 3.58]], "+2": [["O", -1.17, 1.46, 1.01], ["O", 1.17, -1.46, -1.01], ["O", -1.47, -1.02, -1.17], ["O", 1.47, 1.02, 1.17], ["O", 1.02, 1.18, -1.48], ["O", -1.02, -1.18, 1.48], ["In", -0.03, 0.31, 2.71], ["In", 0.03, -0.31, -2.71], ["In", 0.32, 2.71, 0.03], ["In", -0.32, -2.71, -0.03], ["In", 2.72, 0.04, -0.32], ["In", -2.72, -0.03, 0.32], ["O", 3.54, -1.12, 1.23], ["O", -3.55, 1.13, -1.23], ["O", -1.22, 3.55, -1.13], ["O", 1.22, -3.55, 1.13]], "+1": [["O", -2.1, 0.21, 0.15], ["O", 0.15, -2.1, 0.21], ["O", 0.21, 0.15, -2.1], ["O", 0.14, -0.22, 2.41], ["O", -0.22, 2.41, 0.14], ["O", 2.41, 0.14, -0.22], ["In", -1.42, -1.42, -1.42], ["In", 1.79, -1.27, 1.44], ["In", 1.44, 1.79, -1.26], ["In", -1.26, 1.44, 1.79], ["O", -0.2, -2.67, -2.57], ["O", -2.57, -0.2, -2.67], ["O", -2.67, -2.57, -0.2], ["In", -3.38, -1.18, 1.37], ["In", -1.18, 1.37, -3.38], ["In", 1.37, -3.38, -1.18]]}}}, "notes": {"on all the methods": ["Charges from +5 to +1 were calculated, in a supercell of 80 atoms whose images lie 10.2 Å apart. There, at one mean-value k-point, away from Γ, VASP relaxed 87 defect structures with PBEsol, and then, with r²SCAN, the best at each charge that the defect held. A relaxation stops, often at its first step in the second functional, once it is predicted to gain under 4 meV more in the first or 8 meV in the second (16 after its first step), and that gain is counted. One that runs out of steps may have up to 50 meV left. The size correction (after Kumagai and Oba) uses a static permittivity of 10.5. Of the structures in PBEsol, 48 began from random places, at charges of +4, +3, +2 and +1. Where PBEsol left other forms near the best there, the lowest few were relaxed in r²SCAN too. Last, three in PBEsol began from the best structure of a nearby charge. That stage found no clearly lower state that is counted. Its best at +5 was so far from stable in PBEsol that it was taken no further.", "Only its likeliest places and some random ones were calculated, so a lower one may have been missed.", "A guest that takes a host atom's site, and leaves that atom between the others, can count as this defect too, but the search often misses such forms. The values aren't compared with those of the two as separate defects, which may cost less.", "Only the nearest neighbours are listed, so longer bonds may be left out.", "Every value leaves out spin–orbit coupling, which in r²SCAN hardly changes the host's gap.", "The host was relaxed with its symmetry kept. On a coarser k-mesh that both codes took, VASP's gap with the supercell's PAW files differs from our DFT code's in HSE06 by +0.003 eV (+0.1%), and in DD-RSH-CAM by −0.003 eV (−0.1%).", "DD-RSH-CAM's share of exact exchange comes from the electronic permittivity in r²SCAN, and wasn't made self-consistent. Fitted to the screening in the random-phase approximation on r²SCAN's bands, its inverse range is 1.40 Å⁻¹.", "The search can still miss a lower structure. In 91 settled defects of a random sample, twelve further random starting structures at each charge that they held lowered the least energy at some Fermi level by over 0.1 eV in 11, in r²SCAN's first supercell. The median of those falls was 0.4 eV (17% of the gap), and the largest 1.9 eV. Counting unstable charges too, 27 of 424 states fell by over 0.1 eV. This record's values include no such further random structures.", "To scale any error here, 0.1 eV is 3.8% of this crystal's gap in HSE06. The tests and other runs of ours that the methods' notes cite mostly used earlier builds of the programs."], "on r²SCAN": ["Aligned by the mean electrostatic potential, HSE06's valence-band top lies 0.75 eV below r²SCAN's, and its conduction-band bottom 0.19 eV above r²SCAN's, whose gap is 1.66 eV with the supercell's settings. Unless it is said below, a deep level stays put while those edges move, so its depth changes by that edge's shift.", "With r²SCAN, VASP also relaxed the states that are stable or nearly so in a larger supercell, of 160 atoms whose images lie 14.4 Å apart, and corrected them likewise. That changed their energies by +0.19 eV at +4, +0.10 eV at +3, +0.03 eV at +2 and −0.03 eV at +1. The results include those changes, while the structures and the relaxation that follows a capture are the first cell's. Any other charge takes the change of the nearest one that was repeated. Counting from the valence-band top, the first cell alone gave (+4/+3) at 0.18 eV; (+3/+2) at 1.11 eV; (+2/+1) at 2.35 eV; (+1/0) not settled.", "The level (+1/0) isn't given: a further electron may well be held like the one before it, but this method can't show how deeply. It isn't known whether the defect can turn negative.", "At a charge of +3, it has 6 O at 1.99 Å. At a charge of +2, with three unpaired electrons and 86% of the atoms' spin on one Co, it has 6 O at 2.12 to 2.15 Å. At a charge of +4, with one unpaired electron and 90% of the atoms' spin on one Co, it has 6 O at 1.92 Å. At a charge of +1, with two unpaired electrons and 89% of the atoms' spin on one Co, it has 6 O at 2.12 to 2.42 Å and 1 In at 2.46 Å.", "At a charge of +1 the defect can capture a hole from the valence-band top, which frees 2.29 eV. The atoms then rearrange, by 19.0 amu^½ Å in mass-weighted distance, and give 0.74 eV to phonons, so the emission peaks at 1.55 eV. Of that relaxation, 0.30 eV is the correction for the cell's size, mostly for the ions' polarisation beyond it. The motion and its forces are only those within the cell. An atom moves by 1.5 Å or more, even to the nearest copy of the final structure. Any error in HSE06's gap passes into these energies. So this capture's relaxation may include a step from one well to another, which one pair of parabolas doesn't describe, and no phonon energy, Huang–Rhys factor, barrier or width is given. This isn't the light of a transition within Co's own d or f shells, which wasn't calculated. The hole is taken from its band's edge, though by this method it first traps itself in this crystal, by 0.34 eV, which would lower the zero-phonon line by as much. In our tests of an earlier version of this method in GaN, emission peaks were 0.15 to 0.9 eV too low, or 4 to 26% of its gap.", "At a charge of +1 at least one starting structure didn't settle, or moved atoms too far out for this cell, and is left out. Where Co has a partly filled d or f shell, its levels are less sure, since r²SCAN misplaces such a shell. That near the valence-band top, and at so high a charge, (+4/+3) may not lie in the gap at all, given the error of the correction for the cell's size.", "These numbers aren't settled, and are only for information. With the Fermi level at the valence-band top, the formation energy came out at 2.38 eV or less at a charge of 0. A bound isn't a run's energy, but that of the next charge with a weakly bound carrier added.", "With the Fermi level less than 1.24 eV above the valence-band top its energy is below zero, so it would form until it had pushed the Fermi level back.", "The size correction reaches 3.0 eV in the first supercell, so the energy at a charge of +4 and +3 is less sure. The level (+4/+3) lies inside r²SCAN's own valence band, and would leave the gap if it moved with that edge to HSE06's. By this method, the last hole at a charge of +4 is bound hardly more deeply, if at all, than one that traps itself in the perfect crystal, which gains 0.34 eV with its self-interaction avoided. So it may belong or pass to the host, and that charge may not be stable. HSE06 often makes so wide a gap too narrow, by a few tenths of an eV or, in the widest, by over 2 eV, so levels may lie further from one edge or both than is given, and one just inside the true gap may be missed. The edges' error also passes into the formation energies of charged states, and of those with a shallow or localised carrier.", "The chemical potentials rest on energies at 0 K in r²SCAN, by our DFT code, of the elements, the host and any competing phases, each relaxed within its symmetry and searched for lower magnetic states in small cells. Those phases were picked from lists of known and predicted crystals by earlier calculations and learned potentials' estimates, so one may have been missed. Unmeasured cells that seem to be only the host with a little of the guest weren't counted."], "on HSE06": ["Our DFT code then relaxed the perfect cell and six of the defect's structures in HSE06, on the same lattice. The perfect cell's atoms hardly moved. The valence-band top and the gap of 2.61 eV are HSE06's by our DFT code for the crystal's own cell, whose atoms were relaxed likewise, but on a k-mesh and with its symmetry kept. That hardly changed the gap.", "At each structure's end our DFT code searched for a lower electronic state, with the net spin free. The atoms were held in that search, so it can miss a state that is lower only once they have moved. For the states that count it found none more than 0.03 eV lower.", "At a charge of +3 the defect was also relaxed from the structure and spin that it has in DD-RSH-CAM, which gave no clearly lower state that it holds tightly.", "With r²SCAN, VASP also relaxed the states that are stable or nearly so in a larger supercell, of 160 atoms whose images lie 14.4 Å apart, and corrected them likewise. That changed their energies by +0.19 eV at +4, +0.10 eV at +3, +0.03 eV at +2 and −0.03 eV at +1. HSE06 wasn't run in that cell, and its energies at those charges are given the same changes. Any other charge takes the change of the nearest one that was repeated.", "As the Fermi level rises through the gap, the defect's charge goes from +3 to +2, then 0. (+3/+2) lies 0.58 eV above the valence-band top and 2.02 eV below the conduction-band bottom. (+2/0) isn't settled: at a charge of 0, a further electron may well be held like the one before it, but this method can't show by how much. It isn't known whether the defect can turn negative.", "Counting from the valence-band top, the study from r²SCAN's energies, in the same gap, has (+4/+3) at 0.09 eV; (+3/+2) at 1.04 eV; (+2/+1) at 2.29 eV; (+1/0) not settled.", "At a charge of +3, it has 6 O at 1.96 Å. At a charge of +2, with three unpaired electrons and 88% of the atoms' spin on one Co, it has 6 O at 2.14 Å. At a charge of +1, with two unpaired electrons and 93% of the atoms' spin on one Co, it has 6 O at 2.16 to 2.43 Å and 4 In at 2.45 to 2.61 Å.", "The defect's own relaxation in HSE06 gained 0.08 eV at +4, 0.06 eV at +3, 0.02 eV at +2 and 0.04 eV at +1.", "At a charge of +1 at least one starting structure didn't settle, or moved atoms too far out for this cell, and is left out. Where Co has a partly filled d or f shell, its levels are less sure, since its starting structures and spins come from semilocal functionals, and a hybrid too can misplace such a shell.", "HSE06 often makes so wide a gap too narrow, by a few tenths of an eV or, in the widest, by over 2 eV, so levels may lie further from one edge or both than is given, and one just inside the true gap may be missed."], "on DD-RSH-CAM": ["Our DFT code then relaxed the perfect cell and six of the defect's structures in DD-RSH-CAM, on the same lattice. The perfect cell's atoms moved by up to 0.01 Å, which gained 0.03 eV, and the defect's structures were given the same moves beforehand. The valence-band top and the gap of 3.68 eV are DD-RSH-CAM's by our DFT code for the crystal's own cell, whose atoms were relaxed likewise, but on a k-mesh and with its symmetry kept. That hardly changed the gap. DD-RSH-CAM's share of exact exchange falls from 100% at short range to 23% at long range, which is the inverse of the crystal's electronic permittivity, and is half way between at 0.3 Å.", "At each structure's end our DFT code searched for a lower electronic state, with the net spin free. The atoms were held in that search, so it can miss a state that is lower only once they have moved. At a charge of +3 the state that counts is that search's, with four unpaired electrons, and lies 0.73 eV below the state with two unpaired electrons from which the search began, which is part of its gain on relaxing. At a charge of +1 it found a state 0.07 eV lower, with a net moment of 4.0 μB, which isn't counted, since a carrier is in a band or a wide orbital there, which gains too much by exchange with itself in so small a cell.", "At a charge of +3 the defect was also relaxed from the structure and spin that it has in HSE06, which gave no clearly lower state that it holds tightly.", "With r²SCAN, VASP also relaxed the states that are stable or nearly so in a larger supercell, of 160 atoms whose images lie 14.4 Å apart, and corrected them likewise. That changed their energies by +0.19 eV at +4, +0.10 eV at +3, +0.03 eV at +2 and −0.03 eV at +1. DD-RSH-CAM wasn't run in that cell, and its energies at those charges are given the same changes. Any other charge takes the change of the nearest one that was repeated.", "As the Fermi level rises through the gap, the defect's charge seems to go from +3 to +2, then +1, then 0. (+3/+2) lies 1.06 eV above the valence-band top and 2.62 eV below the conduction-band bottom. (+2/+1) isn't settled: at a charge of +1, a further electron may well be held like the one before it, but this method can't show by how much. (+1/0) isn't settled: at a charge of +1, a further electron may well be held like the one before it, but this method can't show by how much. It isn't known whether the defect can turn negative.", "Counting from the valence-band top, the study from r²SCAN's energies, in HSE06's gap of 2.6 eV, has (+4/+3) at 0.09 eV; (+3/+2) at 1.04 eV; (+2/+1) at 2.29 eV; (+1/0) not settled. That puts (+4/+3) 2.51 eV, (+3/+2) 1.56 eV and (+2/+1) 0.32 eV below HSE06's conduction-band bottom.", "At a charge of +3, with four unpaired electrons and 82% of the atoms' spin on one Co, it has 6 O at 1.89 to 2.09 Å. At a charge of +2, with three unpaired electrons and 91% of the atoms' spin on one Co, it has 6 O at 2.13 Å.", "The defect's own relaxation in DD-RSH-CAM gained 0.08 eV at +4, 0.87 eV at +3, 0.03 eV at +2 and 0.07 eV at +1.", "At a charge of +3 the defect can capture an electron from the conduction-band bottom, which frees 2.62 eV. The atoms then move, by 3.4 amu^½ Å in mass-weighted distance, and give 1.26 eV to phonons, so the emission peaks at 1.35 eV. Of that relaxation, 0.20 eV is the correction for the cell's size, mostly for the ions' polarisation beyond it. The motion and its forces are only those within the cell. By the forces that set off that motion, the phonons' mean energy is 59 meV, and so the Huang–Rhys factor is 21. That makes the band 0.64 eV wide at half its height in the cold, and 0.71 eV at 300 K. The two states' parabolas cross 0.36 eV up, which is the classical barrier to capture without light. Any error in DD-RSH-CAM's gap passes into these energies. Stiff modes rule the phonons' mean energy, so the Huang–Rhys factor is a lower bound. This isn't the light of a transition within Co's own d or f shells, which wasn't calculated. This hybrid's light, as it's calculated here, wasn't checked against measurement.", "At a charge of +1 at least one starting structure didn't settle, or moved atoms too far out for this cell, and is left out. Where Co has a partly filled d or f shell, its levels are less sure, since its starting structures and spins come from semilocal functionals, and a hybrid too can misplace such a shell.", "These further numbers aren't settled. By DD-RSH-CAM's own states, at +4, +3, +2 and +1, (+2/+1) lies 0.85 eV inside the conduction band.", "In our tests on oxides of Zn, Cd or main-group metals, DD-RSH-CAM's gap was usually wider than the measured one, in nine of them by 0.7 eV on average. So this gap may be too wide, and levels may lie nearer one edge or both than is given."]}, "run_times": ["HSE06 single point, with a search for lower states, in our DFT code (80 atoms): 14 s on one H100.", "HSE06 relaxation, with a search for lower states, in our DFT code, 2 runs (80 to 81 atoms): 13 to 56 s each on one H200.", "HSE06 band edges of the host in our DFT code (40 atoms): 54 s on 16 vCPUs (AMD EPYC).", "HSE06 relaxation of the host's own cell in our DFT code (40 atoms): 105 s on 8 vCPUs (AMD EPYC).", "HSE06 band edges of the host in our DFT code (40 atoms): 225 s on 8 vCPUs (Intel Xeon).", "HSE06 relaxation, with a search for lower states, in our DFT code, 4 runs (81 atoms): 1,269 to 1,824 s each on 8 vCPUs (AMD EPYC).", "HSE06 relaxation, with a search for lower states, in our DFT code (81 atoms): 27 s on one H100.", "DD-RSH-CAM single point, with a search for lower states, in our DFT code (80 atoms): 454 s on 8 vCPUs (AMD EPYC).", "DD-RSH-CAM relaxation, with a search for lower states, in our DFT code, 3 runs (80 to 81 atoms): 398 to 15,274 s each on 8 vCPUs (AMD EPYC).", "DD-RSH-CAM band edges of the host in our DFT code (40 atoms): 102 s on 16 vCPUs (AMD EPYC).", "DD-RSH-CAM relaxation of the host's own cell in our DFT code (40 atoms): 226 s on 8 vCPUs (Intel Xeon).", "DD-RSH-CAM band edges of the host in our DFT code (40 atoms): 318 s on 8 vCPUs (AMD EPYC).", "DD-RSH-CAM relaxation, with a search for lower states, in our DFT code, 2 runs (81 atoms): 58 to 131 s each on one H200.", "DD-RSH-CAM relaxation, with a search for lower states, in our DFT code, 2 runs (81 atoms): 149 to 179 s each on one H100.", "DD-RSH-CAM single point, with a search for lower states, in our DFT code (81 atoms): 43 s on one H100.", "HSE06 single point of a reference in our DFT code (2 atoms): 372 s on 8 vCPUs (AMD EPYC).", "r²SCAN single point, with a search for lower states, in our DFT code, 5 runs (80 to 81 atoms): 42 to 655 s each on 8 vCPUs (AMD EPYC).", "r²SCAN single point of a reference in our DFT code (2 atoms): 17 s on 8 vCPUs (AMD EPYC).", "G₀W₀ of the host in our DFT code (40 atoms): 22 s on 16 vCPUs (AMD EPYC).", "G₀W₀ of a doped supercell in our DFT code (81 atoms): 104 s on 16 vCPUs (AMD EPYC)."]}